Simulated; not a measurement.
{"material": "Cmcm SrSn(010) on I4/mmm TiH₂(112)", "family": "joints between two conductors", "design": {"substrate": "TiH2", "film": "SrSn", "fit": 1}, "method": "One abrupt interface between two stoichiometric slabs in vacuum, at 0 K, with the film strained to the substrate. Indices are on the axes of each space group's standard setting. Each crystal was relaxed beforehand in r²SCAN+rVV10 in VASP. The learned potential PET-MAD ranked its faces and endings, and with D3 chose the arrangement, and but for magnetic metals and some other magnets set the film's thinning and inner displacements and each slab's far face, which DFT holds as they are. r²SCAN+rVV10 in our DFT code (PAW, 480 eV, dipole correction) relaxed up to 6 Å on each side of the interface, and the same atoms of each slab alone, for up to three pairs of endings. The values are those of the pair with the highest work of separation less the cost of its two cuts, which is the potential's less what the bare slabs gain in DFT.", "check_against_measurements": {"summary": "The works were compared with published values for 30 pairs. The 6 pairs of solid elements, whose values rest on estimated surface energies, were 0.27 J/m² off (root mean square), but the 24 of a metal on a carbide, nitride or boride, mostly measured as liquid drops and then raised by 28% (the median by which the solid metals' calculated surface energies exceed their liquids' measured surface tensions), were 1.3 J/m² too high on average, and their differences hardly beat predicting none (1.15 against 1.26 J/m²). The work functions of 41 faces, nearly all of elements, were 0.31 eV off, and 0.11 eV too low on average. Works between other compounds, and the distance, are unchecked. About a fifth of the library was added after this comparison: most of its magnets, ordered alloys and semimetals, every crystal of over 24 atoms, and those with Pr, Nd or a noble gas.", "properties": {"work of separation": {"bar": "missed, with an error in a change of 1.18 J/m², against a bar of 0.45 and 1.44 for predicting no change", "least_change_taken_as_resolved": "1.45 J/m²"}, "contact potential": {"bar": "missed, with an error in a change of 0.41 eV, against a bar of 0.30 and 0.82 for predicting no change", "least_change_taken_as_resolved": "0.45 eV"}}}, "warnings": ["Nothing tests how far the two crystals would react in time, or whether this interface could be grown. Other faces, endings or oxygen contents can give very different values."], "substrate": {"formula": "TiH2", "space_group": "I4/mmm", "lattice_lengths_A": [3.194, 3.194, 4.168], "face": "(112)", "cells_in_the_ending": 1, "outer_planes_before_relaxing": "TiH₂, TiH₂ at 1.5 Å", "on_the_relaxed_bare_face": "each element's outermost atom lies at a depth of 0.0 Å for H and 0.4 Å for Ti", "bare_work_function_eV": 3.31}, "film": {"formula": "SrSn", "space_group": "Cmcm", "lattice_lengths_A": [5.071, 12.067, 4.5], "face": "(010)", "cells_in_the_ending": 1, "outer_planes_before_relaxing": "Sr, Sn at 0.7 Å, Sn at 2.6 Å", "on_the_relaxed_bare_face": "each element's outermost atom lies at a depth of 0.0 Å for Sr and 0.5 Å for Sn", "note": "The lattice lengths are the unstrained crystal's, and the bare levels the strained film's.", "bare_work_function_eV": 2.1}, "fit": "3 cells of SrSn(010) on 5 of TiH₂(112), with [001] along [1-10], in 69.4 Å² and 129 atoms; the film is strained by +1.0% and +0.4% in the plane and −0.1% along its normal", "values": {"work_of_separation_J_per_m2": 1.51, "shortest_distance_across_A": 2.41, "contact_potential_eV": -1.21}, "standard_errors": {}, "definitions": {"work_of_separation_J_per_m2": "The energy to part the interface into two relaxed slabs, with the film still strained.", "shortest_distance_across_A": "The shortest distance between an atom of the substrate and one of the film.", "contact_potential_eV": "The film's work function less the substrate's, on the bare faces that join."}, "search": ["the learned potential PET-MAD, with D3's dispersion, relaxed 32 placings, and has a work of separation of 1.44 J/m² for this one", "TiH₂ ends, before relaxing and in one cell of its face, in TiH₂, TiH₂ at 1.5 Å", "SrSn ends, before relaxing and in one cell of its face, in Sr, Sn at 0.7 Å, Sn at 2.6 Å"], "other_endings": [], "bonding": "shortest distance across 2.41 Å (Sr–H, the film's atom first); contacts within 1.17 times their covalent radii and 0.7 Å of both atoms' shortest: Sr–H 8.6 per nm² at 2.41–2.59 Å, Sn–Ti 5.8 per nm² at 2.93–3.12 Å", "structure": {"cell_A": [[0.0, 4.517, 0.0], [-15.365, 0.0, 0.0], [0.0, 0.0, 33.6]], "symbols": "Ti H H Ti H H Ti H H Ti H H Ti H H Ti H H Ti H H Ti H H Ti H H Ti H H Ti H H Ti H H Ti H H Ti H H Ti H H Ti H H Ti H H Ti H H Ti H H Ti H H Ti H H Ti H H Ti H H Ti H H Ti H H Ti H H Ti H H Ti H H Ti H H Ti H H Ti H H Ti H H Ti H H Ti H H Ti H H Sr Sn Sn Sr Sr Sn Sn Sr Sr Sn Sn Sr Sr Sn Sn Sr Sr Sn Sn Sr Sr Sn Sn Sr", "substrate_atoms": 105, "positions_from_the_learned_potential_A": [[-11.76, 4.52, 6.97], [-10.23, 1.08, 6.56], [-10.23, 3.43, 6.56], [-10.25, 2.26, 8.12], [-11.79, 3.31, 8.27], [-11.79, 1.2, 8.27], [-11.83, 4.52, 9.73], [-10.3, 1.14, 9.7], [-10.3, 3.37, 9.7], [-10.39, 2.26, 11.23], [-11.92, 3.39, 11.23], [-11.92, 1.13, 11.23], [-11.99, 0.0, 12.72], [-10.44, 1.12, 12.75], [-10.44, 3.4, 12.75], [-10.47, 2.26, 14.28], [-12.0, 3.36, 14.23], [-12.0, 1.16, 14.23], [-11.95, 0.0, 15.64], [-10.47, 1.14, 15.81], [-10.46, 3.38, 15.81], [-8.69, 4.52, 6.97], [-7.16, 1.08, 6.56], [-7.15, 3.43, 6.56], [-7.18, 2.26, 8.12], [-8.71, 3.31, 8.27], [-8.71, 1.2, 8.27], [-8.76, 4.52, 9.73], [-7.22, 1.14, 9.7], [-7.23, 3.37, 9.7], [-7.31, 2.26, 11.23], [-8.85, 3.39, 11.23], [-8.85, 1.13, 11.23], [-8.89, 0.0, 12.73], [-7.36, 1.14, 12.78], [-7.36, 3.38, 12.78], [-7.38, 2.26, 14.35], [-8.92, 3.35, 14.22], [-8.92, 1.17, 14.22], [-8.99, 0.01, 15.61], [-7.44, 1.09, 15.91], [-7.43, 3.43, 15.91], [-5.62, 4.52, 6.97], [-4.08, 1.08, 6.56], [-4.08, 3.43, 6.56], [-4.11, 2.26, 8.12], [-5.64, 3.31, 8.27], [-5.64, 1.2, 8.27], [-5.69, 4.52, 9.73], [-4.15, 1.14, 9.7], [-4.15, 3.37, 9.7], [-4.24, 2.26, 11.23], [-5.78, 3.39, 11.23], [-5.78, 1.13, 11.23], [-5.85, 0.0, 12.76], [-4.32, 1.13, 12.75], [-4.32, 3.39, 12.75], [-4.36, 2.26, 14.31], [-5.86, 3.41, 14.33], [-5.86, 1.12, 14.32], [-5.81, 0.01, 15.82], [-4.21, 1.11, 15.87], [-4.21, 3.42, 15.87], [-2.54, 4.52, 6.97], [-1.01, 1.08, 6.56], [-1.01, 3.43, 6.56], [-1.03, 2.26, 8.12], [-2.57, 3.31, 8.27], [-2.57, 1.2, 8.27], [-2.61, 4.52, 9.73], [-1.08, 1.14, 9.7], [-1.08, 3.37, 9.7], [-1.17, 2.26, 11.23], [-2.7, 3.39, 11.23], [-2.7, 1.13, 11.23], [-2.76, 0.0, 12.7], [-1.2, 1.13, 12.75], [-1.2, 3.39, 12.75], [-1.21, 2.26, 14.3], [-2.78, 3.28, 14.11], [-2.78, 1.25, 14.11], [-2.75, 0.01, 15.37], [-1.33, 1.13, 15.86], [-1.32, 3.39, 15.86], [-14.83, 4.52, 6.97], [-13.3, 1.08, 6.56], [-13.3, 3.43, 6.56], [-13.32, 2.26, 8.12], [-14.86, 3.31, 8.27], [-14.86, 1.2, 8.27], [-14.9, 4.52, 9.73], [-13.37, 1.14, 9.7], [-13.37, 3.37, 9.7], [-13.46, 2.26, 11.23], [-14.99, 3.39, 11.23], [-14.99, 1.13, 11.23], [-15.04, 0.0, 12.74], [-13.51, 1.14, 12.77], [-13.52, 3.38, 12.77], [-13.54, 2.26, 14.33], [-15.06, 3.39, 14.29], [-15.06, 1.14, 14.29], [-15.12, 0.01, 15.74], [-13.52, 1.09, 15.89], [-13.52, 3.43, 15.89], [-10.64, 4.51, 27.04], [-8.08, 2.26, 26.54], [-13.2, 4.52, 24.59], [-10.64, 2.25, 23.89], [-13.16, 0.0, 21.18], [-10.64, 2.26, 20.37], [-10.6, 0.01, 18.37], [-7.94, 2.26, 18.0], [-5.51, 4.51, 27.04], [-2.96, 2.26, 26.54], [-8.08, 4.52, 24.59], [-5.52, 2.25, 23.89], [-8.14, 0.0, 21.18], [-5.52, 2.27, 20.56], [-5.52, 0.01, 18.71], [-3.06, 2.26, 17.83], [-0.39, 4.51, 27.04], [-13.2, 2.26, 26.54], [-2.96, 4.52, 24.59], [-0.4, 2.25, 23.89], [-2.93, 0.0, 21.17], [-0.38, 2.27, 20.5], [-0.48, 0.01, 18.61], [-13.29, 2.26, 18.0]], "relaxed_positions_A": [[-11.76, 4.52, 6.97], [-10.23, 1.08, 6.56], [-10.23, 3.43, 6.56], [-10.25, 2.26, 8.12], [-11.79, 3.31, 8.27], [-11.79, 1.2, 8.27], [-11.83, 4.52, 9.73], [-10.3, 1.14, 9.7], [-10.3, 3.37, 9.7], [-10.39, 2.26, 11.23], [-11.92, 3.39, 11.23], [-11.92, 1.13, 11.23], [-11.98, 0.0, 12.72], [-10.43, 1.14, 12.76], [-10.43, 3.38, 12.76], [-10.47, 2.26, 14.34], [-12.02, 3.37, 14.27], [-12.02, 1.15, 14.27], [-11.99, 0.0, 15.71], [-10.52, 1.14, 15.86], [-10.52, 3.38, 15.86], [-8.69, 4.52, 6.97], [-7.16, 1.08, 6.56], [-7.15, 3.43, 6.56], [-7.18, 2.26, 8.12], [-8.71, 3.31, 8.27], [-8.71, 1.2, 8.27], [-8.76, 4.52, 9.73], [-7.22, 1.14, 9.7], [-7.23, 3.37, 9.7], [-7.31, 2.26, 11.23], [-8.85, 3.39, 11.23], [-8.85, 1.13, 11.23], [-8.9, 0.0, 12.72], [-7.36, 1.15, 12.8], [-7.36, 3.36, 12.8], [-7.4, 2.26, 14.4], [-8.93, 3.36, 14.26], [-8.93, 1.15, 14.26], [-9.07, 0.0, 15.68], [-7.46, 1.08, 15.96], [-7.46, 3.44, 15.96], [-5.62, 4.52, 6.97], [-4.08, 1.08, 6.56], [-4.08, 3.43, 6.56], [-4.11, 2.26, 8.12], [-5.64, 3.31, 8.27], [-5.64, 1.2, 8.27], [-5.69, 4.52, 9.73], [-4.15, 1.14, 9.7], [-4.15, 3.37, 9.7], [-4.24, 2.26, 11.23], [-5.78, 3.39, 11.23], [-5.78, 1.13, 11.23], [-5.84, 0.0, 12.76], [-4.31, 1.15, 12.75], [-4.31, 3.37, 12.75], [-4.35, 2.26, 14.34], [-5.88, 3.39, 14.35], [-5.88, 1.13, 14.35], [-5.85, 0.0, 15.85], [-4.26, 1.12, 15.91], [-4.26, 3.4, 15.91], [-2.54, 4.52, 6.97], [-1.01, 1.08, 6.56], [-1.01, 3.43, 6.56], [-1.03, 2.26, 8.12], [-2.57, 3.31, 8.27], [-2.57, 1.2, 8.27], [-2.61, 4.52, 9.73], [-1.08, 1.14, 9.7], [-1.08, 3.37, 9.7], [-1.17, 2.26, 11.23], [-2.7, 3.39, 11.23], [-2.7, 1.13, 11.23], [-2.75, 0.0, 12.7], [-1.19, 1.14, 12.76], [-1.19, 3.37, 12.76], [-1.24, 2.26, 14.35], [-2.79, 3.28, 14.11], [-2.79, 1.24, 14.11], [-2.82, 0.0, 15.38], [-1.37, 1.12, 15.89], [-1.37, 3.4, 15.89], [-14.83, 4.52, 6.97], [-13.3, 1.08, 6.56], [-13.3, 3.43, 6.56], [-13.32, 2.26, 8.12], [-14.86, 3.31, 8.27], [-14.86, 1.2, 8.27], [-14.9, 4.52, 9.73], [-13.37, 1.14, 9.7], [-13.37, 3.37, 9.7], [-13.46, 2.26, 11.23], [-14.99, 3.39, 11.23], [-14.99, 1.13, 11.23], [-15.03, 0.0, 12.75], [-13.51, 1.15, 12.79], [-13.51, 3.36, 12.79], [-13.54, 2.26, 14.4], [-15.07, 3.38, 14.34], [-15.07, 1.14, 14.33], [-15.17, 0.0, 15.81], [-13.56, 1.09, 15.96], [-13.56, 3.43, 15.96], [-10.61, 4.52, 27.12], [-8.05, 2.26, 26.62], [-13.18, 4.52, 24.67], [-10.62, 2.26, 23.96], [-13.13, 0.0, 21.22], [-10.62, 2.26, 20.4], [-10.58, 0.0, 18.42], [-7.9, 2.26, 18.03], [-5.49, 4.52, 27.12], [-2.93, 2.26, 26.62], [-8.06, 4.52, 24.67], [-5.5, 2.26, 23.96], [-8.12, 0.0, 21.22], [-5.52, 2.26, 20.62], [-5.41, 0.0, 18.74], [-2.98, 2.26, 17.85], [-0.37, 4.52, 27.12], [-13.18, 2.26, 26.62], [-2.94, 4.52, 24.67], [-0.38, 2.26, 23.96], [-2.92, 0.0, 21.22], [-0.34, 2.26, 20.57], [-0.5, 0.0, 18.68], [-13.28, 2.26, 18.04]], "largest_force_eV_per_A": 0.052}, "run_times": ["structure search with the learned potential PET-MAD and D3 (129 atoms): 243 s on 16 vCPUs (AMD EPYC).", "r²SCAN+rVV10 relaxation of a slab in our DFT code, 2 runs (105 to 129 atoms): 148 to 328 s each on 16 vCPUs (Intel Xeon).", "r²SCAN+rVV10 single point of a slab in our DFT code, 2 runs (105 to 129 atoms): 98 to 180 s each on 16 vCPUs (Intel Xeon).", "r²SCAN+rVV10 relaxation of a slab in our DFT code (24 atoms): 56 s on 16 vCPUs (Intel Xeon).", "r²SCAN+rVV10 single point of a slab in our DFT code (24 atoms): 57 s on 16 vCPUs (Intel Xeon)."]}